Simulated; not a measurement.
{"formula": "C10H12La2O16", "space_group": "P2_1/c", "property": "point defect", "of": {"defect": "N on O's site", "site": ["O", "4e", 0.0328, 0.6964, 0.1002]}, "method": {"name": "r²SCAN+rVV10 supercell at one k-point, searched from several starting structures in PBEsol, corrected for its size, and set against HSE06's band edges", "program": "VASP 6.6.1, with our DFT code for the band edges and the permittivity, and pydefect 0.10.1 for the correction", "known_error": "Twenty-four acceptors' levels were 0.26 eV from measured ones on average, and mostly too deep; formation energies were 0.5 eV off for Schottky and Frenkel pairs, nearly all in halides, and a like calculation of neutral oxygen vacancies was 0.8 eV off."}, "notes": ["Charges from +1 to −1 were calculated, in a supercell of 240 atoms whose images lie 10.9 Å apart. There, at one mean-value k-point, away from Γ, VASP relaxed twelve defect structures with PBEsol, and then, with r²SCAN+rVV10, the best at each charge that the defect held. A relaxation stops, often at its first step in the second functional, once it is predicted to gain under 4 meV more in the first or 8 meV in the second, and that gain is counted. One that runs out of steps may have up to 50 meV left. The size correction (after Kumagai and Oba) uses a static permittivity of 5.5 to 6.7 by axis. Of three sites it is on the one that is lowest at a charge of −1, by 1.32 and 1.34 eV in PBEsol. Its other charges were started only there, and on another site its levels may differ. Of the eight sites that O has, only three were calculated.", "The remaining notes are on the crystal's structure and ground state.", "The gap in r²SCAN+rVV10 is typically 20 to 30% too narrow, by our tests."], "caution": "Some of these results are doubtful; see the notes after them.", "structure": {"cell": {"a": 6.924, "b": 17.333, "c": 6.827, "beta": 104.97}, "sites": [["La", "4e", 0.2351, 0.0817, 0.4212], ["H", "4e", -0.0012, 0.1904, 0.8073], ["H", "4e", 0.0622, 0.6998, 0.4581], ["H", "4e", 0.2951, 0.7168, 0.0109], ["H", "4e", 0.3613, 0.0982, 0.9194], ["H", "4e", 0.332, 0.6794, 0.2581], ["H", "4e", 0.4795, 0.5499, 0.6558], ["C", "4e", 0.0237, 0.2258, 0.9455], ["C", "4e", 0.0963, 0.5221, 0.4962], ["C", "4e", 0.2449, 0.2232, 0.0528], ["C", "4e", 0.2342, 0.5966, 0.0219], ["C", "4e", 0.2334, 0.6772, 0.1048], ["O", "4e", 0.0328, 0.6964, 0.1002], ["O", "4e", 0.0703, 0.5649, 0.9361], ["O", "4e", 0.083, 0.5703, 0.3577], ["O", "4e", 0.2519, 0.506, 0.6318], ["O", "4e", 0.309, 0.1588, 0.1301], ["O", "4e", 0.3471, 0.2173, 0.555], ["O", "4e", 0.3862, 0.0731, 0.8007], ["O", "4e", 0.3986, 0.5628, 0.0399]], "relaxed_in": "r²SCAN+rVV10", "starting_structure": "a measured one from the Crystallography Open Database"}, "values": {"host_band_gap_eV": 5.54, "stable_charges": [1, 0, -1], "transition_levels": [{"charges": "+1/0", "above_valence_band_eV": 2.42, "below_conduction_band_eV": 3.11}, {"charges": "0/-1", "above_valence_band_eV": 3.35, "below_conduction_band_eV": 2.18}], "formation_energy_with_fermi_level_at_valence_band_top_eV": {"+1": -0.6, "0": 1.82, "-1": 5.17}, "formation_energy_with_fermi_level_in_mid_gap_eV": 1.82, "growth_for_these_energies": {"chemical_potentials_from_elements_at_0_K_eV": {"N": -1.03, "O": -2.08}, "in_equilibrium_with": ["the phases into which the crystal would decompose, in its place", "elemental C", "N₂ gas at 1000 K and 1 bar", "solid CO₂ from the Materials Project", "solid H₂O from the Materials Project"]}, "unpaired_electrons": {"+1": 0, "0": 1, "-1": 0}, "capture_of_a_carrier": {"charge_before": -1, "captures": "hole", "zero_phonon_line_eV": 3.35, "relaxation_energy_eV": 0.99, "mean_phonon_energy_meV": 84, "huang_rhys_factor": 11.8, "classical_barrier_to_nonradiative_capture_eV": 1.4, "emission_peak_if_radiative_eV": 2.36, "emission_width_at_300_K_eV": 0.71}}, "ground_state": {"method": "r²SCAN+rVV10", "program": "our DFT code", "energy_above_hull_meV_per_atom": 126, "magnetic_order": "none"}, "notes_on_the_results": {"notes": ["Aligned by the mean electrostatic potential, HSE06's valence-band top lies 0.80 eV below r²SCAN+rVV10's, and its conduction-band bottom 0.58 eV above r²SCAN+rVV10's, whose gap is 4.16 eV with the supercell's settings. Unless it is said below, a deep level stays put while those edges move, so its depth changes by that edge's shift.", "At a charge of −1, it has 2 C at 1.43 Å, where O had 2 C at 1.42 Å, and lies 0.3 Å off the site. At a charge of 0, with one unpaired electron and 71% of the atoms' spin on one N, it has 2 C at 1.42 Å, where O had 2 C at 1.42 Å. At a charge of +1, it has 2 C at 1.27 to 1.46 Å, where O had 2 C at 1.42 Å, and lies 0.3 Å off the site, and one H atom has moved 1.5 Å off its site.", "By these energies the crystal can't form from H₂ and O₂ at 1000 K and 1 bar (−0.71 eV for H and −1.10 eV for O), so, of the growths that its competing phases allow, the one that needs the least of those gases is taken, whether or not it is the best. These energies put the crystal 126 meV per atom above its competing phases of other formulas, so it is taken as level with them, which narrows the chemical potentials' range or fixes them.", "At a charge of −1 the defect can capture a hole from the valence-band top, which frees 3.35 eV. The atoms then move, by 3.1 amu^½ Å in mass-weighted distance, and give 0.99 eV to phonons, so the emission peaks at 2.36 eV. Of that relaxation, 0.28 eV is the correction for the cell's size, mostly for the ions' polarisation beyond it. The motion and its forces are only those within the cell. By the forces that set off that motion, the phonons' mean energy is 84 meV, and so the Huang–Rhys factor is 12. That makes the band 0.68 eV wide at half its height in the cold, and 0.71 eV at 300 K. The two states' parabolas cross 1.4 eV up, which is the classical barrier to capture without light. Any error in HSE06's gap passes into these energies. Stiff modes rule the phonons' mean energy, so the Huang–Rhys factor is a lower bound. The hole is taken from its band's edge, though by this method it first traps itself in this crystal, by 1.24 eV, which would lower the zero-phonon line by as much. In our tests in GaN, this method's emission peaks were 0.15 to 0.9 eV too low.", "With the Fermi level less than 0.60 eV above the valence-band top, or less than 0.36 eV below the conduction-band bottom, its energy is below zero, so it would form until it had pushed the Fermi level back. No growth is in equilibrium with so unstable a crystal. Its own atoms' chemical potentials are on average 0.13 eV higher than those that are used, and one element's may be many times that, which would shift the formation energies, but not the levels.", "Only the nearest neighbours are listed, so longer bonds may be left out. HSE06 often makes so wide a gap too narrow, by a few tenths of an eV or, in the widest, by over 2 eV, so levels may lie further from one edge or both than is given, and one just inside the true gap may be missed. The edges' error also passes into the formation energies of charged states, and of those with a shallow or localised carrier."]}, "run_times": {"this_property": ["Our DFT code, r²SCAN single point, 2 runs (80 atoms): 10 s (12 k-points) and 21 s (60 k-points) on 16 vCPUs (AMD EPYC).", "Our DFT code, r²SCAN single point with band energies, 3 runs (80 atoms): from 16 s (12 k-points, bands at 12 k-points) to 27 s (12 k-points, bands at 42 k-points) on 16 vCPUs (AMD EPYC), summing to 61 s.", "Our DFT code, HSE06 single point with band energies (80 atoms, 10 k-points, bands at 1 k-point): 4.2 min on 32 vCPUs (AMD EPYC).", "Our DFT code, r²SCAN DFPT Γ-point phonons, permittivity and Born charges with their ground state (80 atoms, 12 k-points, further k-points of its own for the field's response): 5.2 min on 16 vCPUs (AMD EPYC).", "pydefect, finite-size charge corrections, 15 runs: 3 to 5 s each on 4 vCPUs, summing to 56 s.", "Its runs, timed or not, include those on the perfect crystal, and any on an element, but not those behind its hull of competing phases."]}}